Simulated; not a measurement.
{"film": "amorphous In–Si–Zn oxide (In:Si:Zn = 3:1:2)", "defect": "a proton", "series": "Protons in whole cells of amorphous oxides, from film to film", "method": "Plane-wave PAW DFT in our DFT code, at the one k-point (¼, ¼, ¼) and at the film's own fixed lattice. r²SCAN found the structures, with the middle of a smooth cutoff at 330 eV in the searches and then at 540 eV. HSE06, DD-PBE0 and HISS are single points at those structures, at 510 eV. DD-PBE0 has 1/ε∞ = 0.282 of exact exchange, by the film's calculated ε∞, and HISS is a double range-separated hybrid. An even number of electrons was relaxed without spin, and then tested for a lower magnetic state in r²SCAN, but not in the hybrids. \"HSE06, relaxed\" has each structure converged again in HSE06. The search alone was at the k-point (½, ½, ½). A site is named by the metals about its O in the perfect film. The proton was relaxed from three starts on every O, and from more on the lower ones, with no anneal of the film. The hydride was relaxed in holes throughout the cell, and again about the lowest. A minimum or a hop wasn't kept if its atoms that move over 0.5 Å are 20 or more, and form a chain across the cell, and so join their own images. A glass can relax for good when it's disturbed. So at low or limiting minima the defect was undone and the film relaxed, and any gain of over 0.05 eV was added back there, and at each minimum that is nearer to that film than to the first. That test can miss a gain, so a low site may still owe some of its depth to one. It can also find a gain that a form hadn't taken, which puts that form too high. At −1, H was also searched throughout the cell as a hydroxyl beside two electrons that metals trap, mostly by drawing two metals together as the O between them made way, or by making room for a lone pair on any Sn, Sb or Ge. That search was at (¼, ¼, ¼), and passed over any form whose undoing left the glass itself lower. Each such form has its own correction for images. It had no hops, so how fast it arises is unknown. The table's energies are r²SCAN single points at 540 eV on the search's structures. An O's lowest minimum may also be one that the search for hops came upon, and the low sites were searched hardest. The cell's lowest were relaxed again at 540 eV. A formation energy has the Fermi level at the same method's conduction edge, with the atoms at rest, counts O from ½O₂ and H from ½H₂, and has Kumagai and Oba's correction for a charge's images, as the mean over the cell's converged structures at that charge. The level is the Fermi level at which the lowest forms that were found at the two charges tie, wherever they lie in the cell. It's counted from that edge, so one in the gap is negative. Lengths, charges and harmonic wavenumbers are r²SCAN's. A metal counts as bonded to O and to H within 2.65 and 2.45 Å for In, 2.15 and 1.95 Å for Si and 2.5 and 2.25 Å for Zn. A bond to O is broken or made if it passes that by 0.15 Å on both sides.", "film's_making": "The film is modelled by 6 cubic and periodic cells of 145 atoms, with no surface and no hydrogen of their own. They're fully oxidised (In at +3, Si at +4, Zn at +2), so no cation dopes them, and they have no carriers. A learned potential cooled each from a melt, at 30 K/ps from 1,900 to 700 K, at no pressure. Its cations began mixed at random, and cells so small can't show whether they would separate. r²SCAN relaxed the cells to zero pressure, though a cube keeps a shear stress, mostly of 1 to 2 GPa, and aged them: it put a vacancy (neutral, and +2) or a proton at each O, or a hydride beside each metal atom, relaxed, undid that and relaxed again, and kept forms that were over 0.04 eV lower with no O–O or metal–metal bond. A wider search can still find lower ones. A sputtered or ALD film isn't made so, and its structure may differ.", "known_errors": "The following tests are of the same methods in amorphous In–Ga–Zn oxides, and not in this film. In six cells of different compositions, r²SCAN's search for the proton went on with more starts at every O and about 70% more hops, which lowered the lowest site in one, by 0.06 eV. An anneal by a learned potential, of 32 ps at up to 900 K, then led to a deeper site in two, by 0.12 and 0.18 eV (9 and 15% of the long-range barrier), or in all six, by up to 0.5, if changes that span the cell count. None of those cells was of lowered density. Some of a site's depth in a hybrid may be a gain of the film's that r²SCAN lacks. The remaining tests were of defects at single sites in such films. Forms in five compositions were relaxed again in cells eight times as large, in r²SCAN at the lower cutoff and with no new search. Some bare vacancies then gave their electrons to the band, and fell by 0.4 to 1.5 eV (30% of r²SCAN's gap or more), so the small cell can hold forms that a film wouldn't. They were all three neutral ones whose filled level lay within 0.3 eV of the conduction edge, three of 13 from there to 0.7, and seven of nine at +1 within 0.6, but none of 13 deeper forms. With electrons kept at the defect, 39 levels moved by 0.05 eV (root mean square; 4% of that gap), and 81 formation energies by 0.06, but 20 others, in which more than five atoms move over 0.5 Å, by 0.18 (15%). At the same structures, 16 r²SCAN levels differed in VASP by 0.04 eV, and 40 formation energies by 0.07 (root mean squares; 3 and 5% of the gap). From each method's conduction edge, 29 levels lay on average 0.57 eV higher in r²SCAN than in the RPA with G₀W₀'s edge, and 0.40 higher in HSE06 (19 and 14% of G₀W₀'s gap). DD-PBE0's and HISS's differed from the RPA's by 2 and 5% of it (root mean squares), though their gaps are 17% wider. Those tests were made before the hydroxyl was searched at −1. With about twice the starts its energy stayed within 0.05 eV at 17 of 24 sites, fell at six, by up to 0.3 eV (about 25% of r²SCAN's gap), and rose at one, by 0.4. A site then also starts from the whole cell's other minima, which lowered about one in eight, by a median of 0.3 eV and up to 1.2. Others may be missed by as much. In cells eight times as large, 20 forms with two electrons trapped beside one H were relaxed again too. Five of the nine whose filled level lay over r²SCAN's conduction edge or within 0.3 eV of it gave them to the band, but none of 11 deeper ones. With their electrons kept, their levels moved by 0.05 eV (root mean square; 3% of r²SCAN's gap). With the hydroxyl, 13 r²SCAN levels differed in VASP by 0.02 eV (2% of the gap), and 11 lay on average 0.57 eV over the RPA's, HSE06's 0.36 over, DD-PBE0's 0.04 under and HISS's 0.06 over (19, 12, 1 and 2% of G₀W₀'s gap). The correction for images puts its whole charge at the H, which by a model of two point charges lowers its level by about 0.02 eV.", "lab_check": "Nothing that this method gives for defects in this film has been checked against measurements. Against six measured amorphous oxides with Sn or Mg, HSE06's gaps were on average 31% too narrow, and HISS's and DD-PBE0's 12 and 15% off (root mean squares). What follows is of the same method in oxides of In, Ga and Zn alone. We found no measured thermodynamic level or formation energy of this defect in an amorphous film, so those and their trends with composition are unchecked. r²SCAN and HSE06 make H a shallow donor in crystalline ZnO, In₂O₃ and β-Ga₂O₃, as H or muonium is observed to be, while DD-PBE0 and HISS put its (+1/−1) level 0.3 eV under β-Ga₂O₃'s conduction edge. In dense amorphous InGaZnO₄ each method makes the lowest H⁺ stabler than the lowest H⁻ up to the conduction edge, in all eight cells, and in HSE06 no neutral atom was stable at any of 58 sites, as measured carriers and muons imply. A hydroxyl beside two trapped electrons, which was searched after that check, is stabler than the cell's lowest H⁺ at the edge in one of them in DD-PBE0 and HISS, and in none in r²SCAN or HSE06. With no bar set, H⁻'s filled level there (at the 50 or so sites where it stood out from the valence band) was on average 27% shallower in HSE06 than a measured state that grows with H but may be OH's, and 3 to 6% deeper in HISS and DD-PBE0. Five of hydrogen's harmonic wavenumbers in crystalline ZnO and In₂O₃ were 5.3% from measured ones in r²SCAN (root mean square, with the stretches' anharmonicity taken out), which just misses our bar of 5%. HSE06's gap of amorphous InGaZnO₄ is 21% under measured ones, and DD-PBE0's and HISS's are 8 to 9% over.", "cell": {"name": "cell 1", "atoms": "In30 Si10 Zn20 O85", "side_Å": 12.18, "film's_density_g/cm³": 5.81, "defects_per_cm³": "6e+20"}, "table_in_r²SCAN": {"columns": "the O and its metals; and at its lowest minimum, H's distances to that O and to the next in Å, the furthest move of an atom of the film in Å, and the energy. Energies are in eV, over the table's lowest.", "rows": ["60 InSiZn 0.978 2.16 0.8 1.47", "61 In3Zn 0.987 1.94 1.1 1.08", "62 In3Zn 0.973 2.29 0.3 1.00", "63 In4 0.970 2.15 0.8 0.61", "64 InSi 0.971 2.23 0.7 1.06", "66 In3Zn 1.016 1.68 1.3 0.75", "67 In3Zn 0.998 1.58 0.5 0.97", "68 In2Zn 0.986 1.86 0.7 0.13", "69 Zn4 1.016 1.62 1.3 0.58", "70 In3Zn 1.058 1.44 1.1 1.20", "71 SiZn2 1.051 1.45 0.7 1.39", "72 In2Zn2 0.977 2.08 0.9 0.58", "74 InSiZn 0.992 1.68 0.3 1.39", "75 In2Zn2 0.970 2.26 0.7 0.94", "76 SiZn2 1.050 1.47 0.6 1.38", "77 In3Zn 0.976 1.92 1.2 0.74", "78 In2Si 1.018 1.61 0.8 1.23", "79 In3Zn 0.993 1.66 0.7 1.10", "80 In2Zn2 1.030 1.52 1.6 0.29", "81 In2Si 0.988 1.89 0.6 1.87", "83 In3Zn 0.984 1.78 0.4 1.26", "84 In2Zn 0.999 1.56 0.7 0.62", "85 SiZn2 1.021 1.62 0.6 1.38", "86 In4 1.033 1.44 0.9 0.77", "87 In2Zn2 0.976 2.20 0.8 0.84", "88 In2Zn 1.000 1.69 2.1 0.24", "89 In2Zn2 0.977 2.08 0.4 1.36", "90 In2Si 0.971 2.39 0.8 1.24", "92 In4 0.977 2.00 0.4 0.75", "93 SiZn2 1.015 1.54 1.0 0.82", "95 In2Zn2 1.019 1.49 0.6 0.64", "96 In2Si 1.007 1.84 0.7 1.39", "97 In3Zn 1.003 1.63 0.8 0.19", "98 InSiZn 0.981 1.77 0.6 1.15", "99 In2Zn2 1.020 1.51 0.5 0.93", "100 In3 1.078 1.43 0.7 0.28", "101 InSiZn2 0.971 2.46 0.6 1.67", "102 In2Zn 0.980 2.15 0.5 0.68", "103 In4 0.974 2.14 0.5 1.34", "104 In3Zn 0.969 2.06 1.3 0.36", "105 In3 0.968 2.31 0.8 0.44", "106 Si2Zn 0.981 2.22 0.6 2.81", "107 InSiZn 0.989 1.82 0.7 1.11", "108 In2Si 1.022 1.62 0.6 1.40", "109 In2Zn2 1.019 1.56 1.4 0.38", "110 In3 0.970 2.21 0.2 1.12", "111 In2Si 1.000 1.70 1.0 1.14", "113 InZn3 0.971 2.05 0.6 0.68", "114 In4 0.994 1.62 0.5 0.93", "115 Si2Zn 0.968 2.43 0.7 1.50", "116 In4 0.970 2.12 0.3 1.11", "117 In2Zn 0.986 1.80 0.2 0.79", "118 In3Zn 0.988 1.77 1.1 0.74", "119 In2Si 1.007 1.66 0.5 1.09", "120 InSiZn 1.015 1.70 0.8 0.54", "121 Zn4 0.971 2.42 1.6 0.71", "122 In2Si 1.021 1.54 0.4 1.33", "123 In2SiZn 0.975 2.27 0.8 1.72", "124 In4 0.992 1.86 1.1 1.08", "125 In2Zn 1.023 1.56 0.4 0.50", "126 In3Zn 0.972 2.22 0.7 0.79", "127 In3 0.978 1.79 0.7 0.45", "128 InSiZn 0.977 1.99 0.3 2.48", "129 In3Zn 1.021 1.49 0.9 1.13", "130 InSiZn 1.035 1.62 0.8 1.11", "131 InSiZn 1.059 1.38 0.3 1.14", "132 In2Zn2 0.997 1.73 0.7 0.87", "133 InZn3 1.002 1.68 0.6 1.22", "134 InSiZn2 1.012 1.61 0.5 1.42", "135 SiZn2 0.975 1.93 1.1 1.26", "136 In3 0.986 1.81 0.7 0.00", "137 In3 0.969 2.42 0.2 0.77", "138 InSiZn 0.981 1.80 0.6 1.74", "139 In2Zn 0.981 1.80 0.6 0.59", "141 InZn3 0.971 2.08 1.3 0.56", "142 In2Si 1.068 1.41 0.4 1.41", "143 In3Zn2 0.969 2.31 1.0 0.94", "144 In3 0.982 1.86 0.7 0.79"], "mean_eV": 0.99, "standard_deviation_eV": 0.48, "mean_by_metals_eV": {"In2Zn": "0.51 at 7 sites", "In3": "0.55 at 7 sites", "In2Zn2": "0.76 at 9 sites", "InZn3": "0.82 at 3 sites", "In3Zn": "0.87 at 13 sites", "In4": "0.94 at 7 sites", "SiZn2": "1.25 at 5 sites", "In2Si": "1.34 at 9 sites", "InSiZn": "1.35 at 9 sites"}}, "O_on_which_no_minimum_was_kept": {"In2Si": 2, "In2SiZn": 1, "InSi": 1, "InSi2": 1, "Si2Zn": 1, "InSiZn": 1}, "cell's_gap_eV": {"r²SCAN": 1.55, "HSE06": 2.65, "DD-PBE0": 3.65, "HISS": 3.57, "HSE06, relaxed": 2.72}, "lowest_at_charge_+1": [{"site": "O 136 (In3)", "its_metals_in_the_perfect_film_(and_how_many_O_each_has)": "In at 2.04 Å (6 O), In at 2.05 Å (6 O), In at 2.20 Å (7 O)", "hydrogen_is": "a hydroxyl", "hydrogen": [{"nearest_O_Å": 0.987, "next_O_Å": 1.81, "between_those_O_Å": 2.73, "nearest_O's_metals": "In at 2.12 Å (6 O), In at 2.15 Å (6 O), In at 2.39 Å (6 O)", "Bader_charge_e": 0.62}], "H's_wavenumbers_cm⁻¹": [3307, 1033, 873], "film's_change": {"furthest_move": "O by 0.68 Å", "move_over_0.5_Å": "1 O", "bonds_broken": "1 In–O and 2 Zn–O", "bonds_made": "2 In–O and 1 Zn–O"}, "atoms_within_3.5_Å_xyz": "H 0.00 0.00 0.00; O -0.23 -0.95 0.15; O 0.36 1.44 -1.03; In 0.83 -2.03 -1.33; O 2.38 -0.81 -0.54; O 0.03 1.69 1.99; In -1.68 1.57 -1.29; O -2.52 0.76 0.56; In -2.24 -1.25 0.86; In 1.14 2.68 0.43; In 0.55 -1.89 2.19; O -1.22 -0.88 2.67; O -1.53 -0.27 -2.66; In 2.28 0.87 -1.97; O 1.67 -0.24 2.98; O 1.27 -0.76 -3.12; O 0.47 -3.39 0.41", "formation_energy_eV": {"r²SCAN": -1.26, "HSE06": -1.06, "DD-PBE0": -0.64, "HISS": -0.72, "HSE06, relaxed": -1.03}}, {"site": "O 68 (In2Zn)", "its_metals_in_the_perfect_film_(and_how_many_O_each_has)": "Zn at 1.88 Å (4 O), In at 2.11 Å (5 O), In at 2.13 Å (6 O)", "hydrogen_is": "a hydroxyl", "hydrogen": [{"nearest_O_Å": 0.986, "next_O_Å": 1.86, "between_those_O_Å": 2.81, "nearest_O's_metals": "Zn at 2.10 Å (5 O), In at 2.27 Å (6 O), In at 2.30 Å (5 O)", "Bader_charge_e": 0.61}], "H's_wavenumbers_cm⁻¹": [3355, 1027, 947], "film's_change": {"furthest_move": "O by 0.73 Å", "move_over_0.5_Å": "1 O and 1 Zn", "bonds_made": "1 Si–O and 1 Zn–O"}, "atoms_within_3.5_Å_xyz": "H 0.00 0.00 0.00; O -0.35 0.73 -0.55; O 0.87 -0.89 1.39; Zn -0.92 1.90 1.09; Zn 2.43 -0.94 0.20; In 1.29 1.36 -2.03; In -1.70 -0.09 -2.19; O 2.65 0.90 -0.45; O -2.35 -1.28 1.04; O -1.49 -2.09 -1.34; Si -1.71 -2.49 0.20; O 1.89 -1.89 -1.44; O -1.05 0.79 2.78; O -0.25 -3.03 0.73; O 1.00 2.47 1.69; Si 0.69 -2.38 2.14; O 0.28 0.06 -3.28; In 1.07 0.57 3.14", "formation_energy_eV": {"r²SCAN": -1.13, "HSE06": -0.95, "DD-PBE0": -0.51, "HISS": -0.47, "HSE06, relaxed": -0.92}}, {"site": "O 97 (In3Zn)", "its_metals_in_the_perfect_film_(and_how_many_O_each_has)": "Zn at 2.10 Å (4 O), In at 2.11 Å (6 O), In at 2.13 Å (5 O), In at 2.64 Å (7 O)", "hydrogen_is": "a hydroxyl", "hydrogen": [{"nearest_O_Å": 0.998, "next_O_Å": 1.68, "between_those_O_Å": 2.66, "nearest_O's_metals": "In at 2.10 Å (6 O), In at 2.15 Å (6 O)", "Bader_charge_e": 0.62}], "H's_wavenumbers_cm⁻¹": [3054, 1215, 985], "film's_change": {"furthest_move": "Zn by 0.82 Å", "move_over_0.5_Å": "4 Zn, 2 O and 1 In", "bonds_broken": "6 Zn–O", "bonds_made": "1 In–O and 4 Zn–O"}, "atoms_within_3.5_Å_xyz": "H 0.00 0.00 0.00; O -0.68 0.52 -0.51; O 0.81 -1.10 0.97; O 2.08 1.12 -0.48; In 0.67 1.21 -2.04; In -1.03 -1.96 1.25; In -1.65 1.89 0.75; O 0.42 -1.20 -2.56; O -1.80 0.42 2.39; Zn 1.65 2.39 0.85; In 1.68 -0.38 2.75; In 2.72 -2.01 0.26", "formation_energy_eV": {"r²SCAN": -1.05, "HSE06": -1.01, "DD-PBE0": -0.63, "HISS": -0.82, "HSE06, relaxed": -0.98}}], "lowest_H⁻_at_charge_−1,_from_148_starts": [{"hydrogen_is": "H on metal", "hydrogen": [{"nearest_O_Å": 2.681, "its_metals": "Zn at 1.69 Å (3 O), In at 2.02 Å (5 O)", "Bader_charge_e": -0.47}], "H's_wavenumbers_cm⁻¹": [1366, 1060, 676], "film's_change": {"furthest_move": "Zn by 0.60 Å", "move_over_0.5_Å": "1 Zn", "bonds_broken": "1 Zn–O"}, "atoms_within_3.5_Å_xyz": "H 0.00 0.00 0.00; Zn 1.45 0.37 0.78; In 0.10 -1.99 0.29; O 1.62 -1.77 -1.19; O 1.34 -1.24 1.98; O -2.58 0.73 0.34; O 2.41 1.03 -0.83; Zn -1.90 -0.03 2.11; O -1.67 -1.80 1.47; O 1.28 2.12 1.54; Zn 1.86 -0.20 -2.26; O -1.37 -2.22 -1.35; Zn -0.99 -0.98 -2.68; Si -2.72 1.59 -1.02; O -0.64 0.94 3.17; Si 0.07 2.25 2.56; O -2.32 0.73 -2.40", "formation_energy_eV": {"r²SCAN": 1.05, "HSE06": 0.92, "DD-PBE0": 0.48, "HISS": 0.51, "HSE06, relaxed": 0.89}}, {"hydrogen_is": "H on metal", "hydrogen": [{"nearest_O_Å": 2.571, "its_metals": "Zn at 1.67 Å (3 O), In at 2.27 Å (5 O)", "Bader_charge_e": -0.47}], "H's_wavenumbers_cm⁻¹": [1425, 781, 579], "film's_change": {"furthest_move": "Zn by 1.15 Å", "move_over_0.5_Å": "1 Zn and 1 O", "bonds_broken": "2 Zn–O", "bonds_made": "1 In–O"}, "atoms_within_3.5_Å_xyz": "H 0.00 0.00 0.00; Zn 1.01 0.08 -1.33; In 0.17 -2.18 0.60; Zn 1.98 0.20 1.41; O 1.59 -1.82 -0.88; O -2.52 0.52 0.63; O 2.57 0.83 -0.40; Zn -1.00 -1.30 -2.45; O -1.32 -2.44 -1.04; O 1.33 1.97 1.82; O 1.40 -1.41 2.26; Zn -1.83 -0.21 2.42; O -1.58 -1.96 1.74; Si -2.64 1.38 -0.73; O -2.29 0.53 -2.12; O 0.32 -0.12 -3.18; O 0.38 2.38 -2.22; O -1.86 2.82 -0.70", "formation_energy_eV": {"r²SCAN": 1.2, "HSE06": 1.1, "DD-PBE0": 0.67, "HISS": 0.73, "HSE06, relaxed": 1.06}}], "level_(+1/−1)_with_H⁻_alone_at_−1,_from_the_conduction_edge_eV": {"r²SCAN": 1.15, "HSE06": 0.99, "DD-PBE0": 0.56, "HISS": 0.66, "HSE06, relaxed": 0.96}, "methods_agree_on_its_sign": true, "lowest_hydroxyls_beside_two_trapped_electrons_at_charge_−1,_from_274_starts": [{"hydrogen_is": "a hydroxyl", "hydrogen": [{"nearest_O_Å": 1.013, "next_O_Å": 1.5, "between_those_O_Å": 2.51, "nearest_O's_metals": "Zn at 1.98 Å (3 O), Zn at 2.06 Å (5 O), In at 2.17 Å (6 O)", "Bader_charge_e": 0.62}], "trapped_electrons": {"of_the_highest_filled_level": "Zn with 3 O has 22% (and gains 0.46 e), In with 4 O has 22% (and gains 0.69 e)", "closest_of_those_metals": "Zn–In at 2.44 Å, against 3.16 in the perfect film"}, "H's_wavenumbers_cm⁻¹": [2750, 1248, 1158], "film's_change": {"furthest_move": "O by 1.85 Å", "move_over_0.5_Å": "10 O, 2 Zn and 3 In", "bonds_broken": "7 In–O and 3 Zn–O", "bonds_made": "4 In–O and 3 Zn–O"}, "atoms_within_3.5_Å_xyz": "H 0.00 0.00 0.00; O 0.10 -0.99 -0.21; O -0.29 1.45 0.27; Zn -1.56 -1.48 0.90; Zn 1.21 -1.50 1.35; Si 0.96 2.15 -0.46; O 1.21 1.29 -1.83; In -1.93 1.46 -1.00; In 1.21 -1.10 -2.08; O -0.33 -1.16 2.57; O -2.87 0.09 0.60; O 2.08 0.08 2.31; O 2.30 2.07 0.49; O -1.77 0.20 -2.63; O -2.40 -1.93 -1.29; O 3.08 -1.16 -1.15", "formation_energy_eV": {"r²SCAN": 0.68, "HSE06": 0.45, "DD-PBE0": 0.01, "HISS": 0.09, "HSE06, relaxed": 0.4}, "notes": ["The film doesn't go back once this form is undone, but in r²SCAN stays 0.41 eV over where it began, which could hide a gain of its own."]}, {"hydrogen_is": "a hydroxyl", "hydrogen": [{"nearest_O_Å": 0.988, "next_O_Å": 1.64, "between_those_O_Å": 2.61, "nearest_O's_metals": "Zn at 1.96 Å (4 O), Zn at 2.18 Å (5 O), In at 2.21 Å (6 O)", "Bader_charge_e": 0.63}], "trapped_electrons": {"of_the_highest_filled_level": "In with 4 O has 16% (and gains 0.60 e), Zn with 2 O has 13% (and gains 0.40 e), Zn with 4 O has 9% (and gains 0.19 e)", "closest_of_those_metals": "Zn–Zn at 2.53 Å, against 3.01 in the perfect film"}, "H's_wavenumbers_cm⁻¹": [3210, 1062, 874], "film's_change": {"furthest_move": "O by 3.50 Å", "move_over_0.5_Å": "8 O, 3 Zn and 2 In", "bonds_broken": "5 In–O and 6 Zn–O", "bonds_made": "5 In–O and 3 Zn–O"}, "atoms_within_3.5_Å_xyz": "H 0.00 0.00 0.00; O 0.94 -0.28 -0.12; O -1.63 0.20 -0.07; Si -1.82 1.17 -1.36; Zn 1.90 -0.27 -1.83; In 1.07 -2.45 0.31; O -0.76 -2.25 1.43; Zn -0.87 -0.82 2.69; Zn 2.79 -0.06 1.01; O -0.96 2.57 -1.33; O -0.35 -2.67 -1.49; O 0.51 0.41 3.09; O -0.04 2.70 1.66; Si 1.07 1.78 2.43; O -1.50 0.38 -2.80; O 2.31 1.77 1.43; In -2.12 -2.52 -0.09; Zn -3.01 1.11 1.13; O 1.25 1.60 -2.79; Zn 0.19 -1.68 -3.02; O 2.46 -2.13 -1.25; O 2.35 -1.69 1.95", "formation_energy_eV": {"r²SCAN": 0.88, "HSE06": 0.72, "DD-PBE0": 0.32, "HISS": 0.48, "HSE06, relaxed": 0.63}, "notes": ["The film doesn't go back once this form is undone, but in r²SCAN stays 2.14 eV over where it began, which could hide a gain of its own."]}, {"hydrogen_is": "a hydroxyl", "hydrogen": [{"nearest_O_Å": 0.962, "next_O_Å": 2.35, "between_those_O_Å": 2.67, "nearest_O's_metals": "Zn at 2.06 Å (5 O), In at 2.14 Å (5 O), Zn at 2.26 Å (4 O)", "Bader_charge_e": 0.56}], "trapped_electrons": {"of_the_highest_filled_level": "In with 3 O has 25% (and gains 0.88 e), Zn with 4 O has 13% (and gains 0.20 e)", "closest_of_those_metals": "In–Zn at 2.80 Å, against 3.23 in the perfect film"}, "H's_wavenumbers_cm⁻¹": [3789, 680, 613], "film's_change": {"furthest_move": "O by 2.55 Å", "move_over_0.5_Å": "1 O and 1 In", "bonds_broken": "3 In–O", "bonds_made": "2 In–O and 1 Zn–O"}, "atoms_within_3.5_Å_xyz": "H 0.00 0.00 0.00; O 0.33 -0.48 0.77; O -2.15 0.49 0.80; O -1.74 0.31 -1.92; Si -2.26 1.21 -0.63; Zn 2.24 -0.10 1.44; Zn -1.37 -0.56 2.26; In 0.78 -2.56 0.60; Zn -0.53 -1.47 -2.30; O 2.89 0.57 -0.39; O -0.65 -2.73 -0.96; O -1.48 2.65 -0.58; Zn 2.41 -0.67 -1.85; O 1.72 1.72 1.94; O 0.85 -0.36 -3.06; O 0.74 2.34 -2.17; O 2.29 -2.22 -0.75; Si 0.50 1.74 2.97", "formation_energy_eV": {"r²SCAN": 0.9, "HSE06": 0.61, "DD-PBE0": 0.17, "HISS": 0.25, "HSE06, relaxed": 0.56}, "notes": ["The film doesn't go back once this form is undone, but in r²SCAN stays 2.22 eV over where it began, which could hide a gain of its own."]}], "that_level_with_the_lower_of_H⁻_and_a_hydroxyl_beside_two_trapped_electrons_eV": {"r²SCAN": 0.97, "HSE06": 0.75, "DD-PBE0": 0.33, "HISS": 0.45, "HSE06, relaxed": 0.71}, "methods_agree_on_that_one's_sign": true, "notes": ["The defect was undone at 45 minima of charge +1, and the film gained under 0.05 eV at each."], "run_times": ["rough r²SCAN relaxations of a search, in our DFT code, 143 runs (145 to 146 atoms): 72 to 2,261 s each on 4 vCPUs (AMD EPYC, Intel Xeon).", "r²SCAN single points at the search's sites, with the search for lower states, in our DFT code, 4 runs (146 atoms): 35 to 105 s each on one H100.", "r²SCAN relaxation and single point, in our DFT code, 17 runs (145 to 146 atoms): 111 to 456 s each on 8 vCPUs (AMD EPYC, Intel Xeon).", "single points in HSE06, DD-PBE0, HISS, with the search for lower states, in our DFT code, 23 runs (145 to 146 atoms): 35 to 70 s each on one H100.", "HSE06 relaxation and single point, in our DFT code, 14 runs (145 to 146 atoms): 20 to 37 s each on one H100.", "single points in r²SCAN, HSE06, DD-PBE0, HISS, with the search for lower states, in our DFT code (145 atoms): 98 s on one H100.", "single points in HSE06, with the search for lower states, in our DFT code (145 atoms): 28 s on one H100.", "the whole cell's rough r²SCAN force constants, by finite differences, in our DFT code, 16 runs (146 atoms): 94 to 135 s each on one H100.", "r²SCAN saddle search and single point, in our DFT code, 9 runs (146 atoms): 141 to 601 s each on 8 vCPUs (AMD EPYC, Intel Xeon).", "HSE06 saddle search and single point, in our DFT code, 9 runs (146 atoms): 26 to 36 s each on one H100.", "the molecule H₂ in each method, in our DFT code (2 atoms): 59 s on one H200.", "r²SCAN force constants by finite differences, in our DFT code, 12 runs (146 atoms): 181 to 746 s each on 8 vCPUs (AMD EPYC, Intel Xeon)."]}